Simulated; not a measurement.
{"series": "Ru on Li's site in different crystals", "what_changes": "the host, in order of its band gap", "about": "These values are gathered from the members' own records, and the series may have further members that aren't given here. A pair of members is compared in the methods that have both. The methods disagree on it if two put it in opposite orders, each by more than any stated margin, and it's otherwise too close to tell if one is within that margin. Signs are counted likewise. A percentage is null where the mean size is within the margin. Agreement between methods doesn't show that they're right.", "quantities": [{"quantity": "the donor level, at which it stops being positive, in eV below the conduction-band bottom", "methods_and_checks": ["Each member is one guest atom in a supercell at one k-point, corrected for the cell's size, and usually by a larger cell in r²SCAN, which in narrow gaps has four. With VASP its structures were searched for in PBEsol and relaxed in r²SCAN, with rVV10 where that is named. The hybrids HSE06 and DD-RSH-CAM, in our DFT code, start mainly from those and from each other's, and r²SCAN's levels are set against HSE06's band edges, so the three aren't independent. Spin–orbit coupling is left out. Where an element has several sites, members may be on different ones. A value that isn't settled is left out, and the members' own records have further doubts. On 104 measured levels r²SCAN was 14% of the gap off on average, which passed our mark. It missed on 3d metals on a site and in Ge. On 105 measured levels HSE06 was 13% of the gap off on average, which passed our mark. It missed on 3d metals on a site, on interstitials and in Ge. On 98 measured levels DD-RSH-CAM was 16% of the gap off on average, which passed our mark. It missed on 3d metals on a site, on interstitials, in Ge, on single acceptors, on interstitial hydrogen and on 3d metals. The tests of the method as it's run here weren't blind: the calculation, and our rules for which values count, were refined after results on those cases had been seen, though nothing was fitted to them. In earlier blind tests against measurement, all three passed our mark on hydrogen and missed it on single donors, and r²SCAN passed it on 3d metals and missed it on single acceptors. A level in the gap is never negative, so the tally of signs says nothing here."], "members": [{"member": "LiNbO3 (R3c)", "note": "It is (+1/−1) in r²SCAN. It isn't settled in HSE06 and DD-RSH-CAM. It has no larger supercell.", "r²SCAN": 0.56}, {"member": "LiTaO3 (R3c)", "note": "It is (+1/−1) in HSE06. It rests on a trapped carrier's orbital in r²SCAN.", "r²SCAN": 0.87, "HSE06": 0.6, "DD-RSH-CAM": 0.83}]}, {"quantity": "the acceptor level, at which it turns negative, in eV above the valence-band top", "methods_and_checks": ["Each member is one guest atom in a supercell at one k-point, corrected for the cell's size, and usually by a larger cell in r²SCAN, which in narrow gaps has four. With VASP its structures were searched for in PBEsol and relaxed in r²SCAN, with rVV10 where that is named. The hybrids HSE06 and DD-RSH-CAM, in our DFT code, start mainly from those and from each other's, and r²SCAN's levels are set against HSE06's band edges, so the three aren't independent. Spin–orbit coupling is left out. Where an element has several sites, members may be on different ones. A value that isn't settled is left out, and the members' own records have further doubts. On 104 measured levels r²SCAN was 14% of the gap off on average, which passed our mark. It missed on 3d metals on a site and in Ge. On 105 measured levels HSE06 was 13% of the gap off on average, which passed our mark. It missed on 3d metals on a site, on interstitials and in Ge. On 98 measured levels DD-RSH-CAM was 16% of the gap off on average, which passed our mark. It missed on 3d metals on a site, on interstitials, in Ge, on single acceptors, on interstitial hydrogen and on 3d metals. The tests of the method as it's run here weren't blind: the calculation, and our rules for which values count, were refined after results on those cases had been seen, though nothing was fitted to them. In earlier blind tests against measurement, all three passed our mark on hydrogen and missed it on single donors, and r²SCAN passed it on 3d metals and missed it on single acceptors. A level in the gap is never negative, so the tally of signs says nothing here."], "members": [{"member": "LiNbO3 (R3c)", "note": "It is (+1/−1) in r²SCAN. It isn't settled in HSE06 and DD-RSH-CAM. It has no larger supercell.", "r²SCAN": 4.47}, {"member": "LiTaO3 (R3c)", "note": "It is (+1/−1) in HSE06. It isn't settled in r²SCAN.", "HSE06": 4.83, "DD-RSH-CAM": 5.78}]}, {"quantity": "formation energy from the elements at 0 K, with the Fermi level in mid-gap, in eV", "methods_and_checks": ["The guest comes from its element at 0 K, and any atom that it replaces returns to its own, so no compound limits their chemical potentials. The Fermi level is in the middle of HSE06's gap, and each method has its own lowest charge there. The elements have r²SCAN's structures and magnetic orders in each method, but for weak moments and moves worth under 0.05 eV, and any change that r²SCAN found in a larger supercell is added in each. Unless it's noted otherwise, the r²SCAN and rev-vdW-DF2 values are VASP's, shifted by our DFT code's difference from it on single points in r²SCAN. The HSE06 value comes from the same code and supercells as its levels, with no dispersion forces. The rev-vdW-DF2 value comes from single points in VASP on r²SCAN's structures and spins, at each charge within 0.5 eV of the lowest in r²SCAN. HSE06's and rev-vdW-DF2's formation energies haven't been checked against measurements."], "members": [{"member": "LiNbO3 (R3c)", "note": "It has no larger supercell.", "r²SCAN": 2.48, "rev-vdW-DF2": 2.99}, {"member": "LiTaO3 (R3c)", "r²SCAN": 3.39, "rev-vdW-DF2": 3.72}], "agreement": {"margin": 0.1, "rev-vdW-DF2 against r²SCAN": {"on_each_member's_sign": {"agree": 2, "disagree": 0}, "on_each_pair's_order": {"agree": 1, "disagree": 0}, "mean_difference": 0.42, "mean_absolute_difference_as_percent_of_the_mean_size": 14.3, "mean_absolute_difference_in_changes_between_members_as_percent_of_their_mean_size": 19.8}}}]}